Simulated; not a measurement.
{"formula": "Sr5Ga2F16", "space_group": "Ccce", "property": "refractive index and optical absorption", "method": {"name": "r²SCAN by independent particles, moved to HSE06's gap, without excitons, local fields, phonons or spin–orbit coupling", "program": "dft", "known_error": "In our tests on 54 crystals with direct gaps over 1.2 eV, it missed the refractive index measured below the gap by 3% on average, while Abbe numbers were about a quarter too high, and absorption near the edge was often only half the measured."}, "notes": ["The onsets rest on HSE06's gap, which is too narrow in such halides, and leave out excitons, which lower a real edge and so take back part of that error. In our tests on five, that gap lay from 1.5 eV under the measured edge of absorption to 0.3 above it.", "The remaining notes are on the crystal's structure and ground state.", "The gap of a halide in r²SCAN is typically 25 to 35% too narrow, by our tests."], "structure": {"origin_choice": 2, "cell": {"a": 7.525, "b": 12.625, "c": 14.233}, "sites": [["Sr", "4a", 0, 0.25, 0.25], ["Sr", "8g", 0, 0.25, 0.5335], ["Sr", "8h", 0.25, 0, 0.118], ["Ga", "8h", 0.25, 0, 0.3678], ["F", "16i", 0.0428, 0.0871, 0.8694], ["F", "16i", 0.1405, 0.0816, 0.4625], ["F", "16i", 0.167, 0.0872, 0.2715], ["F", "16i", 0.1894, 0.198, 0.1011]], "relaxed_in": "r²SCAN", "starting_structure": "a guess, made by putting other elements into another crystal's structure, and relaxing or resizing it with learned potentials"}, "values": {"refractive_index_at_long_wavelengths": 1.45, "electronic_permittivity": 2.11, "refractive_index_at_589_nm": 1.46, "birefringence_at_long_wavelengths": 0.007, "birefringence_at_589_nm": 0.008, "abbe_number": 110, "onset_of_direct_absorption_at_1_per_μm_eV": 8.82, "onset_above_band_gap_eV": 0.11, "onset_of_direct_absorption_at_10_per_μm_eV": 9.66, "direct_absorption_at_589_nm_per_μm": 0, "efficiency_of_an_ideal_solar_cell_0.5_μm_thick_by_direct_absorption_percent": 0.0}, "ground_state": {"method": "r²SCAN", "program": "dft", "energy_above_hull_meV_per_atom": 4, "magnetic_order": "none"}, "notes_on_the_results": {"notes": ["Every transition is moved up by 1.37 eV, which makes the least direct gap 8.71 eV, as in HSE06. That is also its band gap.", "The transition across r²SCAN's least direct gap, at Γ, is weak: its Kane energy 2|p|²/m is 0.33 eV, as a mean over polarisations (1.0 along a, 0.00 along b and 0.00 along c). The first transition at that point whose mean Kane energy is 1 eV or more lies 0.08 eV higher.", "Some polarisation reaches 1 per μm at 8.77 eV, and at 8.87 eV all of them do, a spread of 0.10 eV. By axis, it is first reached at 8.87 eV along a, 8.77 eV along b and 8.85 eV along c.", "Up to 16 eV, the mean ε₂, smoothed by 0.1 eV, has a peak of 2.4 at 14.1 eV."]}, "run_times": {"this_property": ["HSE06 single point with band energies (46 atoms, 12 k-points, bands at 3 k-points): 41 s on 32 vCPUs (AMD EPYC).", "r²SCAN single point with independent-particle optics (46 atoms, 32 k-points, 400 bands, k·p interpolation between the k-points): 88 s on 16 vCPUs (AMD EPYC).", "r²SCAN single point with independent-particle optics (46 atoms, 32 k-points, 1 k-point for the optics, 155 empty bands): 34 s on 16 vCPUs (AMD EPYC).", "Together these used 54 vCPU-minutes."]}}